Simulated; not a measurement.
{"formula": "PbFe3(P2O7)2", "space_group": "P2_1/c", "property": "altermagnetism and spin splitting", "method": {"name": "r²SCAN+U (U = 2.5 eV on Fe)", "program": "dft", "known_error": "Its classing of a given order agreed with a second analysis for all 137 antiferromagnets in our tests, and r²SCAN overstated the largest splitting by 40% in the one metal that we set against photoemission (Yang et al., arXiv:2405.12575)."}, "notes": ["These values belong to the calculated collinear order, which may well not be the real one, and another order would have others.", "The remaining notes are on the crystal's structure and ground state.", "In our tests on oxides, the gap in r²SCAN with a U missed measured ones by 0.5 eV on average, and was about as often too wide as too narrow.", "With spin–orbit coupling a gap in r²SCAN+U is usually too narrow, so it needn't be nearer the real one than the gap without.", "r²SCAN+U can choose the wrong magnetic order, or give one to a crystal that really has none."], "caution": "Some of these results are doubtful; see the notes after them.", "values": {"is_altermagnet": true, "largest_spin_moment_within_a_sphere_μB": 3.5, "wave_type": "d", "mean_splitting_in_the_top_1_eV_of_filled_states_eV": 0.006, "mean_splitting_in_the_bottom_1_eV_of_empty_states_eV": 0.013, "largest_splitting_in_those_filled_states_eV": 0.023, "is_clearly_below_other_sorts_of_order": false, "best_other_order_less_best_altermagnet_meV_per_magnetic_atom": 0.4}, "structure": {"cell": {"a": 7.586, "b": 7.781, "c": 9.628, "beta": 112.21}, "sites": [["Pb", "2a", 0, 0, 0], ["Fe", "2b", 0.5, 0, 0], ["Fe", "4e", 0.3113, 0.1232, 0.4714], ["P", "4e", 0.1037, 0.0535, 0.7024], ["P", "4e", 0.3885, 0.7043, 0.1939], ["O", "4e", 0.0966, 0.5119, 0.8071], ["O", "4e", 0.1193, 0.1756, 0.5858], ["O", "4e", 0.185, 0.631, 0.1802], ["O", "4e", 0.2261, 0.1126, 0.8632], ["O", "4e", 0.3448, 0.6251, 0.611], ["O", "4e", 0.4714, 0.5777, 0.1146], ["O", "4e", 0.5009, 0.7157, 0.3622]], "relaxed_in": "r²SCAN+U (U = 2.5 eV on Fe)", "starting_structure": "a calculated one from the Materials Project"}, "ground_state": {"method": "r²SCAN+U", "program": "dft", "energy_above_hull_meV_per_atom": 0, "magnetic_order": "antiferromagnetic"}, "notes_on_the_results": {"notes": ["In the calculated order, spins are parallel out to 3.31 Å, and opposed in all of the Fe1–Fe2 pairs at 4.83 Å and in none at 5.03 Å. An element's sites are numbered as they come in the structure. The real crystal's pattern can be another.", "It is an altermagnet, of d-wave type. No translation or inversion takes one spin's atoms to the other's, but a twofold screw rotation does. So the two spins' bands are split, with a sign that changes across two surfaces through Γ. Of the orders that were searched, the best that isn't an altermagnet lies within 0.5 meV per Fe of it, which is too close to rank. That compares the best order of each sort on the structure and k-points of the search's rougher runs, and so leaves out what each gains by relaxing. An order that alternates from cell to cell is no altermagnet. For each of the 7 distinct ways to double the cell, the one that is most like this order was also run, with no atom moved from this order's own relaxed structure. The lowest of those, which alternates across the (100) planes, lies within 0.5 meV per Fe of it, which is too close to rank. The energy that is given for the best other order counts the lowest of the doubled cells too.", "The splittings leave out spin–orbit coupling, and are between each band and the same band of the other spin at its k-point. A mean splitting is over a mesh of 251 k-points that is skewed to keep off the planes where symmetry allows no splitting. The largest splitting found in the top 1 eV of the filled states is 0.023 eV, between −0.20 and −0.18 eV from the valence top, at a point near k = (0.22, 0.24, −0.46). Bands are paired in order of energy, which understates a splitting where they cross. Here k is in the reciprocal axes of the conventional cell.", "The remaining notes are on the crystal's structure and ground state.", "The ground state's band edges weren't searched for again with spin–orbit coupling, so its gap with that may be too wide."]}, "run_times": {"this_property": ["r²SCAN+U single point with band energies (44 atoms, 80 k-points, bands at 125 k-points, spin-polarised): 2.6 min on 16 vCPUs (AMD EPYC).", "r²SCAN+U single point, 8 runs (spin-polarised): from 42 s (44 atoms, 48 k-points) to 2.7 min (88 atoms, 24 k-points) on 16 vCPUs (AMD EPYC), summing to 12 min.", "Together these used 3.8 vCPU-hours."]}}